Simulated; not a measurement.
{"formula": "Sm3RuO7", "space_group": "Amm2", "property": "electric field gradients and quadrupole couplings", "method": {"name": "r²SCAN", "program": "our DFT code", "known_error": "In our tests on 74 crystals, none a known magnet or with a U, 83 quadrupole couplings lay typically 10% from the measured ones, but small ones can be far off, and in four salts with nearly degenerate d orbitals Fe's Mössbauer splittings were mostly 1.6 to 3 times too large."}, "notes": ["The gradients are for atoms at rest. Vzz is the tensor's principal value of largest size. A coupling is the size of eQVzz/h, for the isotope's tabulated quadrupole moment Q (Stone, IAEA, INDC(NDS)-0833, 2021). A site's number counts its element's sites in the structure's order.", "The gradients are those of the magnetic state, whose order, uneven filling of the orbitals or slight distortion can give a site a gradient or an asymmetry that the structure's symmetry forbids. Where it makes a site's atoms differ, the largest is given. An NQR line leaves out the hyperfine field of that order, which would split it.", "Any hyperfine field from the 4f moments of Sm is left out.", "The remaining notes are on the crystal's structure and ground state.", "Sm is calculated as trivalent, with its 4f electrons held in the core, so their moment and levels are left out. Its PAW file is pslibrary's, regenerated with an added f projector that was set by agreement with VASP.", "Sm's empty 4f level may really lie below the conduction band, and narrow the gap.", "r²SCAN can choose the wrong magnetic order, or give one to a crystal that really has none."], "caution": "Some of these results are doubtful; see the notes after them.", "structure": {"cell": {"a": 7.431, "b": 10.722, "c": 7.449}, "sites": [["Sm", "4c", 0.2475, 0, 0], ["Sm", "4d", 0, 0.2196, 0.3357], ["Sm", "4e", 0.5, 0.2268, 0.7306], ["Ru", "4c", 0.2515, 0, 0.537], ["O", "2a", 0, 0, 0.4583], ["O", "2b", 0.5, 0, 0.6264], ["O", "4d", 0, 0.1336, 0.0583], ["O", "4e", 0.5, 0.1312, 0.0069], ["O", "8f", 0.2117, 0.126, 0.7279], ["O", "8f", 0.2927, 0.1287, 0.3638]], "relaxed_in": "r²SCAN", "starting_structure": "a measured one from the Crystallography Open Database"}, "values": {"sites": {"Sm1": {"Vzz_1e21_V_per_m2": null}, "Sm2": {"Vzz_1e21_V_per_m2": null}, "Sm3": {"Vzz_1e21_V_per_m2": null}, "Ru": {"Vzz_1e21_V_per_m2": 7.47, "asymmetry": 0.02, "isotope": "101Ru", "quadrupole_coupling_size_MHz": 83.1, "highest_NQR_line_MHz": 24.9}, "O1": {"Vzz_1e21_V_per_m2": 8.34, "asymmetry": 0.06, "Vzz_axis": "along a", "isotope": "17O", "quadrupole_coupling_size_MHz": 5.16, "highest_NQR_line_MHz": 1.55}, "O2": {"Vzz_1e21_V_per_m2": 8.9, "asymmetry": 0.16, "Vzz_axis": "along a", "isotope": "17O", "quadrupole_coupling_size_MHz": 5.51, "highest_NQR_line_MHz": 1.64}, "O3": {"Vzz_1e21_V_per_m2": 1.53, "asymmetry": 0.94, "Vzz_axis": "along a", "isotope": "17O", "quadrupole_coupling_size_MHz": 0.946, "highest_NQR_line_MHz": 0.252}, "O4": {"Vzz_1e21_V_per_m2": 1.38, "asymmetry": 0.65, "Vzz_axis": "along a", "isotope": "17O", "quadrupole_coupling_size_MHz": 0.853, "highest_NQR_line_MHz": 0.239}, "O5": {"Vzz_1e21_V_per_m2": 5.5, "asymmetry": 0.22, "Vzz_axis": "towards a neighbouring Ru", "isotope": "17O", "quadrupole_coupling_size_MHz": 3.4, "highest_NQR_line_MHz": 1.01}, "O6": {"Vzz_1e21_V_per_m2": 5.63, "asymmetry": 0.36, "Vzz_axis": "towards a neighbouring Ru", "isotope": "17O", "quadrupole_coupling_size_MHz": 3.48, "highest_NQR_line_MHz": 1.02}}}, "ground_state": {"method": "r²SCAN", "program": "our DFT code", "energy_above_hull_meV_per_atom": 0, "magnetic_order_without_4f_moments": "antiferromagnetic"}, "notes_on_the_results": {"notes": ["In 10²¹ V/m², Vzz comes out as +25.5 (asymmetry 0.69) at Sm1, −18.3 (asymmetry 0.92) at Sm2 and −21.3 (asymmetry 0.67) at Sm3. That isn't given as a value, since the 4f electrons are frozen as a round shell, which leaves out their own gradient.", "By Löwdin's projections, O1's p orbital along the axis of Vzz holds 1.51 electrons, and the two across it 1.71 each on average; O2's p orbital along the axis of Vzz holds 1.50 electrons, and the two across it 1.71 each on average; O6's p orbital along the axis of Vzz holds 1.54 electrons, and the two across it 1.69 each on average. These counts move charge from anions to cations, so they compare only between sites with like neighbours, and to about 0.03 electron. In our tests such counts followed large changes of a gradient, but not always those of about 10%.", "Where the asymmetry is near 1, Vzz's sign and axis say little.", "The remaining notes are on the crystal's structure and ground state.", "The crystal's relaxation began in space group Cmcm with 22 atoms in the primitive cell, and didn't keep that symmetry.", "The pattern of the opposed spins is in doubt, since the order that was lowest in rougher runs seems to lack a change of structure by which the ground state gained. In rougher runs, whose k-points may differ, another magnetic order has nearly the lowest one's energy, and a gap in r²SCAN that is about 0.3 eV narrower.", "Without a U, the gap in r²SCAN of a compound with moments on an open d shell can be several times too narrow.", "The ground state leaves out spin–orbit coupling, which is strong on Ru, and can change or remove the moments, and with them the order and any gap."]}, "run_times": {"this_property": ["Our DFT code, r²SCAN single point with electric field gradients (44 atoms, 96 k-points, spin-polarised): 2.1 min on 16 vCPUs (AMD EPYC).", "Our DFT code, r²SCAN single point (44 atoms, 96 k-points, spin-polarised): 3.3 min on 16 vCPUs (AMD EPYC).", "Together these used 88 vCPU-minutes."]}}